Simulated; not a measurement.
{"formula": "MnGa2MoO8", "space_group": "Cmmm", "property": "magnetic ordering temperature, exchange couplings and magnons", "method": {"name": "r²SCAN+U (U = 1.7 eV on Mn and 2.7 eV on Mo) fit to collinear orders' energies, with a classical Monte Carlo", "program": "The DFT code and UppASD 6.0.2", "known_error": "On oxides and fluorides with a U it was mostly too low, and came within a quarter of the measured ordering temperature for 7 of 9 in our first test but only 1 of 11 in a second, where it gave 0.1 to 2 times the measured one, and it was far too high for a ferromagnetic iodide."}, "notes": ["These values belong to the calculated collinear order, which may well not be the real one, and another order would have others.", "The couplings are from the energies of collinear orders, with the relaxed crystal held. 10 runs were made, in cells of up to 24 atoms. The k-meshes have 36 to 45 points.", "They are fitted to E = −Σ J e·e over pairs of unit vectors, so a positive J favours parallel spins. There are 5 couplings, out to 8.6 Å, which take in those of longer bonds. The fit has no separate term for one bond within that reach, at 6.62 Å, so its coupling is either missing or taken in by others. They have as many terms as there are energies, so nothing tests the fit.", "The model leaves out anisotropy, which can hold a collinear order against a small gain.", "The Curie–Weiss temperature is much rougher than an ordering temperature, and can have the wrong sign where couplings compete.", "A coupling's neighbours are the number of such pairs that an atom of its first site has, on average.", "With the same couplings, quantum spins S would have mean-field and Curie–Weiss temperatures (S + 1)/S times as large as these classical ones.", "With a U the couplings and magnons may still be too strong. Classical spins order too low, which can hide that in the temperature.", "The remaining notes are on the crystal's structure and ground state.", "In our tests on oxides, the gap in r²SCAN with a U missed measured ones by 0.5 eV on average, and was about as often too wide as too narrow.", "r²SCAN+U can choose the wrong magnetic order, or give one to a crystal that really has none."], "structure": {"cell": {"a": 6.314, "b": 6.623, "c": 5.837}, "sites": [["Mn", "2a", 0, 0, 0], ["Ga", "4l", 0, 0.5, 0.2426], ["Mo", "2d", 0, 0, 0.5], ["O", "4g", 0.2971, 0, 0], ["O", "4h", 0.3037, 0, 0.5], ["O", "8n", 0, 0.1879, 0.2527]], "relaxed_in": "r²SCAN+U (U = 1.7 eV on Mn and 2.7 eV on Mo)", "starting_structure": "a calculated one from the Alexandria database"}, "values": {"neel_temperature_K": null, "mean_field_temperature_K": 15, "curie_weiss_temperature_K": -16, "model_keeps_the_order": false, "magnon_bandwidth_meV": null, "mean_spins_with_what_they_induce_μB": {"Mn": 3.0}, "chief_couplings": [{"pair": "Mn–Mn", "distance_Å": 4.58, "neighbours": 4, "spins": "half opposed", "J_meV": -0.03}, {"pair": "Mn–Mn", "distance_Å": 5.84, "neighbours": 2, "spins": "opposed", "J_meV": -0.57}, {"pair": "Mn–Mn", "distance_Å": 6.31, "neighbours": 2, "spins": "opposed", "J_meV": -1.5}, {"pair": "Mn–Mn", "distance_Å": 7.42, "neighbours": 8, "spins": "half opposed", "J_meV": 0.03}, {"pair": "Mn–Mn", "distance_Å": 8.6, "neighbours": 4, "spins": "parallel", "J_meV": -0.04}]}, "ground_state": {"method": "r²SCAN+U", "program": "dft", "energy_above_hull_meV_per_atom": 58, "magnetic_order": "antiferromagnetic"}, "notes_on_the_results": {"notes": ["All of one atom's couplings add up to: Mn +3.96 meV. In such a sum each counts as positive where it favours this order. In the model, parallel spins lie 4.1 meV per spin above this order, with the structure held.", "Cooling periodic samples in UppASD finds nothing that counts as another order, but minimising the model's energy in our own scripts finds a coplanar state, such as a spiral, under 0.01 meV per spin below this order. That gain is 0.2% of that state's energy. In that state the Mn–Mn pairs at 7.42 Å that are opposed in this order have a mean cosine of +0.03, and the Mn–Mn pairs at 7.42 Å that are parallel in this order have a mean cosine of +0.03.", "In a classical Monte Carlo (UppASD) a sample that wasn't shaped for the lower state orders at 5.5 K, against 15 K in mean field. Since that state isn't the collinear order that was calculated, only the mean-field figure, which is nearly the same for both, is given as a value. In one direction the order has next to no stiffness, so the Monte Carlo's figure depends much on the shape of the sample that was simulated, and isn't given as a value."]}, "run_times": {"this_property": ["r²SCAN+U single point, 10 runs (24 atoms, spin-polarised): from 14 s (36 k-points) to 21 s (45 k-points) on 4 vCPUs (AMD EPYC), summing to 2.8 min.", "UppASD, classical Heisenberg Monte Carlo temperature scan with the model's ground state and spin waves (2 spins and 20 couplings per cell, supercells of some thousands of spins): 26 s on 16 vCPUs (AMD EPYC).", "Together these used 18 vCPU-minutes."]}}